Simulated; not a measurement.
{"title": "Selective deposition: Ru(EtCp)₂ [bis(ethylcyclopentadienyl)ruthenium] on a layer of the inhibitor aniline on amorphous Ta₂O₅ with 4.7 OH per nm²", "layer": {"each_molecule_binds_by": "aniline + OH* → C₆H₆N* + H₂O", "molecules_in_the_full_cell": 5, "molecules_per_nm2": 3.9, "note": "The layer is taken as given here, whether or not it would form and last at a process's temperature."}, "notation": "A star marks what is bound to the surface, and an inhibitor's group is written as its formula in square brackets.", "series": [{"series": "Selective deposition: Ru(EtCp)₂ [bis(ethylcyclopentadienyl)ruthenium] on a layer of aniline on each surface", "what_changes": "the surface"}, {"series": "Selective deposition: each precursor on a layer of aniline on amorphous Ta₂O₅ with 4.7 OH per nm²", "what_changes": "the precursor"}, {"series": "Selective deposition: Ru(EtCp)₂ [bis(ethylcyclopentadienyl)ruthenium] on a layer of each inhibitor on amorphous Ta₂O₅ with 4.7 OH per nm²", "what_changes": "the inhibitor"}], "method": {"slab": "The slab was cut from a glass that the learned potential PET-MAD-S 1.6 quenched from the melt, and that r²SCAN+rVV10 relaxed to zero stress. Its lower part is held, and carries three split water molecules. That potential placed the water, and annealed the slab, and r²SCAN+rVV10 then chose among several forms. Learned potentials proposed the layer's packing. For this record DFT relaxed all but the 49 held atoms of the slab's 157 (Ta₂₄C₃₀H₃₇N₅O₆₁), in a periodic cell of 11.13 by 11.42 Å at 92° (1.27 nm²) that is 32.5 Å high. Those atoms and that height are the full layer's.", "dft": "Plane-wave PAW DFT in our DFT code, with a cutoff of 540 eV (around which the plane waves fade out), the Γ point alone, Gaussian smearing of 0.01 eV and a dipole correction. Each gas is one molecule in a box, at the same cutoff. Structures were converged on r²SCAN+rVV10's own forces, to 0.05 eV/Å, or at worst 0.1, unless a doubt says otherwise, by our optimiser, in which a learned potential only chooses the next point. Each energy is then a single point with a search for lower electronic states, magnetic ones included. The values in HSE06-D3(BJ), optB88-vdW, rev-vdW-DF2 and ωB97M-V are such single points on r²SCAN+rVV10's structures, and not those methods' own minima or saddles. VASP 6.6.1 repeated r²SCAN+rVV10's single points, with its own PAW datasets and a cutoff of 600 eV.", "search": "The structures were proposed by the potential PET-MAD (PET-MAD-S 1.6, learned from r²SCAN without spin), with D3(BJ) added. For binding, the whole precursor was dropped on the layer from up to 30 starts, and the lowest were briefly annealed with the layer. A reaction's own start counts as bound too, unless the potential's way in to it has a hump that would hinder it. A lower start behind such a hump is noted, or listed as a reaction if it binds by over 1.8 eV. Each search's energies count from the lowest, in DFT, of a few forms of the layer alone, among them any lower one that it had itself made. These reactions were searched, unless a note says otherwise: the sort that is fastest on the clean face and up to two others, at the roomiest places that the layer leaves, and the likeliest of a few sorts of attack on the inhibitor. For each, the precursor was lowered into the layer from up to 30 starts, held with its bonds half made, and annealed. The lowest structures were climbed to saddles, or scanned along those bonds. Where the top was low, the precursor was also drawn back out by stages, to look for a higher point on its way in. DFT then converged the best path's top and its products, but didn't follow the path between them. A saddle has a negative curvature in DFT along the reacting bonds, and may have soft unstable motions besides. Where none was reached, the top is a structure that springs held, without the springs' energy, which can lie above or below the true saddle. Where the way in has a top too, the values are for the one whose free energy at 500 K is estimated to be higher, and each rate takes whichever is higher by its own method and temperature. A second learned potential also annealed some of the best structures, and its structure is used where DFT found that clearly lower. A lower pose or path, or another reaction altogether, may exist.", "warnings": "The optimiser's points go through the program's interface for dynamics, which can warn of a trajectory's energy whenever the search jumps to an unrelated structure. A real change of electronic state at a given structure shows against its single point, and is then listed as a doubt.", "states": "All of these are r²SCAN+rVV10's, unless a key names another method. An atom's number is its place in the cell, and a bonded neighbour is any atom within about 1.3 times the sum of the covalent radii, which at a saddle can be a mere contact. Energies count from the surface before the step, with any arriving gas far away. A slab's gap and edges are those of the whole thin slab at its k-points, surface states and underside included, so they aren't the material's own. The dipole is the whole cell's, and is positive where its positive end is on top. The room above a site is the mean distance to the inhibitors' nearest heavy atom from points 1.5, 3 and 4.5 Å above it, each counted up to 6 Å. Positions are those of the precursor and the atoms that hold it, with the vacuum along +z.", "rates": "Rates are by transition-state theory, from each named method's energies on r²SCAN+rVV10's structures, with a value for each temperature. The spread is the range of the methods' logarithms. rev-vdW-DF2 and optB88-vdW are close kin, so their agreement shows little. Gases are ideal, with their translation, rigid rotation, symmetry number and spin. Estimated vibrations come from a rule of ours, which turns a gas's rigid motions into soft vibrations and is fitted to calculated ones, so their prefactors are only typical ones. On 919 calculated states, most of them outside that fit, it misses the free energy's thermal part by 12% on average (about 13-fold in a rate at 280 °C), and by far more with bulky ligands, so it's shifted to match a like calculated state where there is one. For a bulky precursor that is bonded or reacting on an insulator's layer, that shift instead comes from fits of ours to how tightly its structure is held, made on about 4,000 calculated states. With each face left out in turn, they miss those states' thermal part by 5% on average (about threefold in a rate at 250 °C). They're less sure in the most crowded states, and at a top that is no saddle. Every site is taken to cover 0.2 nm², to match the calculated one, to ignore its neighbours and to trap each molecule that strikes it while it's empty. Desorption follows from that by detailed balance. “At once” marks a constant over kT/h, about 10¹³ s⁻¹, where this theory fails and no spread is given. A reaction's rate is how fast an unreacted site is converted for good, if that were its only reaction. A product can fall back until its by-product leaves, or until a further step uses it up, which is assumed to take a second. Only the time that a site spends unreacted is counted, so a rate can exceed that step's. The rate includes the wait for a molecule, so it can't exceed the collisions, and methods that all reach that limit may still differ on the barrier. Tunnelling, other conformers and a weakly bound molecule's free gliding are left out, so the spread isn't the whole error. These are single steps on an ideal face, and not rates of growth."}, "known_errors": ["This method's transition states missed our check against measurements: r²SCAN+rVV10 put 18 of 19, mostly of small molecules on silicon and metals, lower against the gas than experiments do, and was off by 0.38 eV on average (76% of their mean size, or 3.7 decades in a rate at 250 °C), and rev-vdW-DF2 by 0.30 eV (59%). A second check judged r²SCAN+rVV10's mean errors by pass marks that we fixed beforehand. Its measurements are mostly of small molecules, and its desorptions mostly of weakly bound ones, near 200 K. The 55 free-energy barriers to desorption from metals were 22% off, mostly too high, which passes, but is no better than guessing one value for all (rev-vdW-DF2 was 30% off, mostly too low, and misses). Without Au and Ag r²SCAN+rVV10's error is 32%, which would miss. The 31 on bare oxides and graphite were 18% off, which passes (rev-vdW-DF2 was 29% off, and misses). The 20 prefactors of desorption were 1.5 decades off, mostly too high, which only just passes, but is no better than guessing one value for all. The 16 free-energy barriers to a first reaction on metals were 26% off, mostly too low, which misses (rev-vdW-DF2 was 26% off, mostly too low, and misses). The 14 free-energy barriers to a layer's decomposition on metals were 51% off, mostly too high, which misses, and is no better than guessing one value for all (rev-vdW-DF2 was 50% off, and misses). The worst was four times too high, in a perfect layer that left its fragments no free site, and 3 more layers gave no value. The 10 chances that a precursor reacts at a collision were 4.2 decades off, too high in 8, which misses, and is no better than guessing one value for all (rev-vdW-DF2 was 4.0 decades off, too high in 8, and misses). About half of those references are our estimates from the dose that saturates a face, whereas the calculation is for its best site. The 12 chances that H₂ or CH₄ reacts at a collision with a metal were 1.6 decades off, too high in 12, which passes (rev-vdW-DF2 was 1.0 decades off, too high in 10, and passes). The 43 full layers' densities were 27% off, which misses. On metals the outcome was right for 42 of 43 molecules that react on heating, and 18 of 27 that leave whole, which misses. Another 5 of its slowest cases hadn't ended. No rate was checked for a precursor of Mo, Ru or Hf, on a native oxide, or for any precursor on a layer.", "The layer is one packing in a small periodic cell, on an ideal slab, and a missing molecule repeats in every cell. A real layer has a range of gaps, and boundaries and dirt, and can spread aside to make room. A co-reactant can also change it, as by hydrolysing a silane's remaining ligands. So these numbers don't say whether a real film grows. No barrier in a layer has been checked against a measurement.", "Forty cases on layers were searched again, from another seed and with twice the effort. In r²SCAN+rVV10, 76 bound states moved by 0.06 eV on average (5% of the binding), and three were lower by 0.2 to 0.9 eV. 126 reactions' tops moved by 0.15 eV (13% of their mean distance from the gas's level): 12 were lower by 0.2 to 1.3 eV, and 14 higher by 0.2 to 1.0. So the fastest rate at 250 °C moved over a hundredfold on 17 of 75 faces. Both searches share their potentials and their rules for sites, and can miss the same path.", "Outside the rates, energies are electronic ones, extrapolated to no smearing, with no zero-point, thermal or entropy terms and no spin–orbit coupling. They hold for this slab and coverage, and the slab's size wasn't varied for this case.", "These are calculated steps on ideal slabs, and no forecast of whether or where a film grows, even where the methods agree. A rule that we built on such steps called 22 of 50 published cases of selective deposition rightly (44%), where always saying “no selectivity” gets 25.", "The Ta₂O₅ slab isn't in its lowest form. The values here count from the slab as it was prepared, unless they say otherwise."], "doubts": ["This is one patch of 1.3 nm² of one glass, whose sites differ from each other and from other patches'."], "on_the_full_layer": {"the_layer_alone": {"room_above_the_roomiest_site_Å": 3.3, "gap_eV": {"r²SCAN+rVV10": 1.63, "HSE06-D3(BJ)": 2.3}, "band_edges_from_the_vacuum_eV": {"r²SCAN+rVV10": {"highest_filled": -4.81, "lowest_empty": -3.19}, "HSE06-D3(BJ)": {"highest_filled": -5.17, "lowest_empty": -2.87}}, "dipole_e_Å": 0.25}, "binding": {"value": {"quantity": "adsorption energy of the whole precursor, which is negative where it binds", "eV": {"r²SCAN+rVV10": -0.71, "HSE06-D3(BJ)": -0.8, "optB88-vdW": -0.97, "rev-vdW-DF2": -0.65, "ωB97M-V": -0.87, "r²SCAN+rVV10 in VASP": -0.72}, "agreement": "The slab's 5 methods with dispersion agree on the sign, and span 0.32 eV, or 45% of r²SCAN+rVV10's value."}, "held_by": "no bond or hydrogen bond, going by distances", "shortest_distances_Å": {"its H to an inhibitor's C": 2.66}, "height_of_its_Ru_above_the_undisturbed_layer's_highest_heavy_atom_Å": 1.5, "bader_charge_of_the_bound_molecule_e": -0.01}, "reactions": [{"sort": "an attack at the inhibitor's own N–H", "equation": "[C₆H₅N]H* + Ru(EtCp)₂ → [C₆H₅N]Ru(EtCp)* + EtCpH"}], "not_searched": ["The layer leaves no site for exchange of its EtCp with the face's O–H.", "The clean face's reaction Ru(EtCp)₂ → Ru(EtCp)* + EtCp* wasn't searched here."], "rates": {"celsius": [150, 250, 350], "gas_pressure_Pa": 10, "log10_collisions_with_a_site_per_second": [4.2, 4.1, 4.1], "the_whole_molecule": {"vibrations": "estimated", "entropy_of_adsorption_J_per_mol_K_at_250_C_and_1_bar": -198, "desorption": {"log10_prefactor_per_second_at_250_C": 18.2, "arrhenius_activation_energy_eV_at_250_C": {"r²SCAN+rVV10": 0.6, "optB88-vdW": 0.86, "HSE06-D3(BJ)": 0.69, "ωB97M-V": 0.76}, "log10_rate_constant_per_second": {"r²SCAN+rVV10": [11.1, 12.5, "at once"], "rev-vdW-DF2": [11.9, "at once", "at once"], "optB88-vdW": [8.0, 10.0, 11.3], "HSE06-D3(BJ)": [10.1, 11.6, 12.7], "ωB97M-V": [9.1, 10.9, 12.1], "spread": [3.9, null, null]}}, "log10_share_of_sites_taken_if_it_did_not_react": {"r²SCAN+rVV10": [-6.9, -8.4, -9.3], "rev-vdW-DF2": [-7.7, -9.0, -9.8], "optB88-vdW": [-3.8, -5.8, -7.2], "HSE06-D3(BJ)": [-5.9, -7.5, -8.6], "ωB97M-V": [-5.0, -6.8, -8.0], "spread": [3.9, 3.2, 2.6]}}, "reactions": [{"equation": "[C₆H₅N]H* + Ru(EtCp)₂ → [C₆H₅N]Ru(EtCp)* + EtCpH, where the inhibitor's group is in square brackets", "vibrations": "estimated", "over_its_transition_state_from_the_bound_molecule": {"log10_prefactor_per_second_at_250_C": 13.4, "arrhenius_activation_energy_eV_at_250_C": {"r²SCAN+rVV10": 3.66, "rev-vdW-DF2": 3.72, "optB88-vdW": 3.61, "HSE06-D3(BJ)": 4.01, "ωB97M-V": 4.21}, "log10_rate_constant_per_second": {"r²SCAN+rVV10": [-30.2, -21.9, -16.2], "rev-vdW-DF2": [-30.9, -22.5, -16.7], "optB88-vdW": [-29.6, -21.4, -15.8], "HSE06-D3(BJ)": [-34.4, -25.3, -19.1], "ωB97M-V": [-36.7, -27.2, -20.7], "spread": [7.1, 5.8, 4.9]}}, "log10_reverse_rate_constant_per_second": {"r²SCAN+rVV10": [7.4, 8.5, 9.2], "rev-vdW-DF2": [7.3, 8.4, 9.2], "optB88-vdW": [7.1, 8.2, 9.0], "HSE06-D3(BJ)": [8.1, 9.1, 9.7], "ωB97M-V": [8.4, 9.3, 9.9], "spread": [1.3, 1.1, 0.9]}, "log10_chance_that_a_colliding_molecule_reacts_before_it_leaves": {"r²SCAN+rVV10": [-41.3, -34.4, -29.6], "rev-vdW-DF2": [-42.8, -35.6, -30.6], "optB88-vdW": [-37.6, -31.4, -27.1], "HSE06-D3(BJ)": [-44.5, -36.9, -31.8], "ωB97M-V": [-45.9, -38.1, -32.7], "spread": [8.3, 6.7, 5.6]}, "log10_rate_per_site_per_second": {"r²SCAN+rVV10": [-37.1, -30.2, -25.5], "rev-vdW-DF2": [-38.6, -31.5, -26.5], "optB88-vdW": [-33.4, -27.2, -23.0], "HSE06-D3(BJ)": [-40.3, -32.8, -27.7], "ωB97M-V": [-41.7, -33.9, -28.6], "spread": [8.3, 6.7, 5.6]}}]}}, "on_the_layer_with_one_molecule_missing": {"the_layer_alone": {"room_above_the_roomiest_site_Å": 3.1, "gap_eV": {"r²SCAN+rVV10": 1.69, "HSE06-D3(BJ)": 2.37}, "band_edges_from_the_vacuum_eV": {"r²SCAN+rVV10": {"highest_filled": -4.84, "lowest_empty": -3.15}, "HSE06-D3(BJ)": {"highest_filled": -5.21, "lowest_empty": -2.83}}, "dipole_e_Å": 0.25}, "binding": {"doubts": ["Some of these results are doubtful; see the notes after them."], "value": {"quantity": "adsorption energy of the whole precursor, which is negative where it binds", "eV": {"r²SCAN+rVV10": -0.75, "HSE06-D3(BJ)": -0.8, "optB88-vdW": -0.94, "rev-vdW-DF2": -0.66, "ωB97M-V": -0.84, "r²SCAN+rVV10 in VASP": -0.76}, "agreement": "The slab's 5 methods with dispersion agree on the sign, and span 0.28 eV, or 37% of r²SCAN+rVV10's value."}, "held_by": "no bond or hydrogen bond, going by distances", "shortest_distances_Å": {"its C to an inhibitor's H": 2.48}, "height_of_its_Ru_above_the_undisturbed_layer's_highest_heavy_atom_Å": 1.4, "bader_charge_of_the_bound_molecule_e": 0.01, "notes_on_the_results": {"doubts": ["The bound precursor comes within 2.9 Å of its periodic image, so its energy includes that contact."]}}, "reactions": [{"sort": "exchange of its EtCp with the face's O–H", "equation": "O–H* + Ru(EtCp)₂ → O–Ru(EtCp)* + EtCpH"}, {"sort": "an attack at the inhibitor's own N–H", "equation": "[C₆H₅N]H* + Ru(EtCp)₂ → [C₆H₅N]Ru(EtCp)* + EtCpH", "outcome": "DFT converged a saddle, which in the learned potential leads from the whole precursor to the products. On the way in between the inhibitors, the potential found no hump that lay above both its own top of the reaction and a level 1.1 eV under the gas.", "values": [{"quantity": "energy of the saddle, from the layer and the gas apart", "eV": {"r²SCAN+rVV10": 1.96, "HSE06-D3(BJ)": 2.22, "optB88-vdW": 1.7, "rev-vdW-DF2": 2.13, "ωB97M-V": 2.21, "r²SCAN+rVV10 in VASP": 1.94}, "agreement": "The slab's 5 methods with dispersion agree on the sign, and span 0.52 eV, or 27% of r²SCAN+rVV10's value."}, {"quantity": "barrier, from the bound precursor to the saddle", "eV": {"r²SCAN+rVV10": 2.71, "HSE06-D3(BJ)": 3.02, "optB88-vdW": 2.64, "rev-vdW-DF2": 2.79, "ωB97M-V": 3.04, "r²SCAN+rVV10 in VASP": 2.7}, "agreement": "The slab's 5 methods with dispersion span 0.40 eV, or 15% of r²SCAN+rVV10's value."}, {"quantity": "reaction energy with all the products on the surface, from the layer and the gas apart", "eV": {"r²SCAN+rVV10": 1.13, "HSE06-D3(BJ)": 1.33, "optB88-vdW": 0.81, "rev-vdW-DF2": 1.3, "ωB97M-V": 1.25, "r²SCAN+rVV10 in VASP": 1.11}, "agreement": "The slab's 5 methods with dispersion agree on the sign, and span 0.52 eV, or 46% of r²SCAN+rVV10's value."}, {"quantity": "reaction energy with its last product in the gas, from the layer and the gas apart", "eV": {"r²SCAN+rVV10": 2.26, "HSE06-D3(BJ)": 2.33, "optB88-vdW": 1.96, "rev-vdW-DF2": 2.25, "ωB97M-V": 2.35, "r²SCAN+rVV10 in VASP": 2.26}, "agreement": "The slab's 5 methods with dispersion agree on the sign, and span 0.39 eV, or 17% of r²SCAN+rVV10's value."}], "states": [{"state": "the reaction's top", "energy_eV": 1.96, "lengths_Å": {"H128–C148": 1.39, "Ru147–N121": 2.21, "N121–H128": 1.29, "Ru147–C148": 3.04, "Ru147–C149": 3.06, "Ru147–C152": 2.46, "Ru147–C153": 2.16, "Ru147–C154": 2.45}, "height_of_its_Ru_above_the_undisturbed_layer's_highest_heavy_atom_Å": -1.4, "bonded_neighbours_Å": {"N121": "H128 1.29, C122 1.42, Ta72 2.00, Ru147 2.21", "H128": "N121 1.29, C148 1.39", "Ru147": "8 C at 2.16 to 2.46, N121 2.21", "C148": "H155 1.08, H128 1.39, C149 1.43, C154 1.46"}, "bader_charges_e": {"N121": -1.33, "H128": 0.34, "Ru147": 0.7, "C148": -0.17}, "gap_eV": {"r²SCAN+rVV10": 1.67, "HSE06-D3(BJ)": 2.39}, "dipole_e_Å": 0.57}, {"state": "the products on the surface", "energy_eV": 1.13, "lengths_Å": {"H128–C148": 1.09, "Ru147–N121": 2.2, "N121–H128": 2.67, "Ru147–C148": 3.17, "Ru147–C149": 3.54, "Ru147–C152": 3.09, "Ru147–C153": 2.23, "Ru147–C154": 2.21}, "height_of_its_Ru_above_the_undisturbed_layer's_highest_heavy_atom_Å": -1.4, "bonded_neighbours_Å": {"N121": "C122 1.39, Ta72 1.90, Ru147 2.20", "H128": "C148 1.09", "Ru147": "C170 2.13, C164 2.15, C165 2.18, C168 2.19, C169 2.20, C154 2.21, C153 2.23, N121 2.20", "C148": "H128 1.09, H155 1.10, C149 1.50, C154 1.51"}, "bader_charges_e": {"N121": -1.38, "H128": 0.04, "Ru147": 0.78, "C148": 0.01}, "gap_eV": {"r²SCAN+rVV10": 1.73, "HSE06-D3(BJ)": 2.47}, "dipole_e_Å": 0.7}, {"state": "the surface without what leaves", "energy_eV": 2.26, "lengths_Å": {"Ru147–N121": 2.1}, "height_of_its_Ru_above_the_undisturbed_layer's_highest_heavy_atom_Å": -2.3, "bonded_neighbours_Å": {"N121": "C122 1.39, Ta72 1.91, Ru147 2.10", "Ru147": "C169 2.09, C170 2.11, C168 2.14, C164 2.18, C165 2.18, N121 2.10, O68 2.18"}, "bader_charges_e": {"N121": -1.36, "Ru147": 0.75}, "gap_eV": {"r²SCAN+rVV10": 1.58, "HSE06-D3(BJ)": 2.3}, "dipole_e_Å": 0.54}]}], "not_searched": ["The clean face's reaction Ru(EtCp)₂ → Ru(EtCp)* + EtCp* wasn't searched here."], "rates": {"celsius": [150, 250, 350], "gas_pressure_Pa": 10, "log10_collisions_with_a_site_per_second": [4.2, 4.1, 4.1], "the_whole_molecule": {"vibrations": "estimated", "entropy_of_adsorption_J_per_mol_K_at_250_C_and_1_bar": -198, "desorption": {"log10_prefactor_per_second_at_250_C": 18.2, "arrhenius_activation_energy_eV_at_250_C": {"r²SCAN+rVV10": 0.64, "rev-vdW-DF2": 0.55, "optB88-vdW": 0.83, "HSE06-D3(BJ)": 0.69, "ωB97M-V": 0.72}, "log10_rate_constant_per_second": {"r²SCAN+rVV10": [10.6, 12.1, 13.1], "rev-vdW-DF2": [11.7, 13.0, "at once"], "optB88-vdW": [8.4, 10.3, 11.5], "HSE06-D3(BJ)": [10.0, 11.6, 12.6], "ωB97M-V": [9.6, 11.3, 12.4], "spread": [3.3, 2.7, null]}}, "log10_share_of_sites_taken_if_it_did_not_react": {"r²SCAN+rVV10": [-6.5, -8.0, -9.0], "rev-vdW-DF2": [-7.5, -8.9, -9.7], "optB88-vdW": [-4.2, -6.1, -7.4], "HSE06-D3(BJ)": [-5.8, -7.5, -8.6], "ωB97M-V": [-5.4, -7.1, -8.3], "spread": [3.3, 2.8, 2.3]}}, "reactions": [{"equation": "O–H* + Ru(EtCp)₂ → O–Ru(EtCp)* + EtCpH"}, {"equation": "[C₆H₅N]H* + Ru(EtCp)₂ → [C₆H₅N]Ru(EtCp)* + EtCpH, where the inhibitor's group is in square brackets", "vibrations": "estimated", "over_its_transition_state_from_the_bound_molecule": {"log10_prefactor_per_second_at_250_C": 12.0, "log10_rate_constant_per_second": {"r²SCAN+rVV10": [-18.7, -12.9, -8.9], "rev-vdW-DF2": [-19.6, -13.6, -9.5], "optB88-vdW": [-17.9, -12.2, -8.3], "HSE06-D3(BJ)": [-22.4, -15.8, -11.4], "ωB97M-V": [-22.6, -16.0, -11.5], "spread": [4.7, 3.8, 3.2]}}, "log10_rate_per_site_per_second_if_it_were_the_only_reaction": {"r²SCAN+rVV10": [-25.2, -20.9, -17.9], "rev-vdW-DF2": [-27.1, -22.4, -19.2], "optB88-vdW": [-22.1, -18.3, -15.7], "HSE06-D3(BJ)": [-28.2, -23.3, -19.9], "ωB97M-V": [-28.1, -23.2, -19.8], "spread": [6.1, 5.0, 4.2]}}]}}, "run_times": ["annealing of the layer with the learned potential PET-MAD and D3(BJ), 2 runs (146 to 157 atoms): 630 to 980 s each on 16 vCPUs (AMD EPYC).", "search for the precursor's poses on the layer with the learned potential PET-MAD and D3(BJ), 2 runs (179 to 190 atoms): 1,329 to 1,542 s each on 16 vCPUs (AMD EPYC).", "search for the precursor's reaction in the layer with the learned potential PET-MAD and D3(BJ), 3 runs (179 to 190 atoms): 3,803 to 4,413 s each on 16 vCPUs (AMD EPYC).", "r²SCAN+rVV10 relaxation of a molecule in our DFT code, with the learned potential PET-MAD choosing the steps, 2 runs (33 atoms): 48 to 336 s each on 16 vCPUs (AMD EPYC).", "r²SCAN+rVV10 single point of a molecule in our DFT code, with a search for lower electronic states (33 atoms): 36 s on 16 vCPUs (AMD EPYC).", "r²SCAN+rVV10 relaxation in our DFT code, with the learned potential PET-MAD choosing the steps, 20 runs (146 to 190 atoms): 38 to 293 s each on 16 vCPUs (AMD EPYC).", "anneals by molecular dynamics, and relaxations with a learned potential, and not DFT, 5 runs (179 to 190 atoms): 134 to 168 s each on one shared H100.", "r²SCAN+rVV10 single point in our DFT code, with a search for lower electronic states, 13 runs (146 to 190 atoms): 205 to 475 s each on 16 vCPUs (AMD EPYC).", "r²SCAN+rVV10 search for a saddle in our DFT code, with the learned potential PET-MAD choosing the steps, 6 runs (179 to 190 atoms): 230 to 493 s each on 16 vCPUs (AMD EPYC).", "r²SCAN+rVV10 relaxation of a molecule in our DFT code, with the learned potential PET-MAD choosing the steps (17 atoms): 26 s on 8 vCPUs (AMD EPYC).", "r²SCAN+rVV10 single point of a molecule in our DFT code, with a search for lower electronic states (17 atoms): 52 s on 8 vCPUs (AMD EPYC).", "rev-vdW-DF2 single point in our DFT code, with a search for lower electronic states, 2 runs (146 to 157 atoms): 70 to 85 s each on 16 vCPUs (AMD EPYC, Intel Xeon).", "optB88-vdW single point in our DFT code, with a search for lower electronic states, 2 runs (146 to 157 atoms): 76 to 90 s each on 16 vCPUs (AMD EPYC).", "HSE06-D3(BJ) single point in our DFT code, with a search for lower electronic states, 2 runs (146 to 157 atoms): 21 to 23 s each on one H200.", "ωB97M-V single point in our DFT code, with a search for lower electronic states (157 atoms): 57 s on one H100.", "rev-vdW-DF2 single point of a molecule in our DFT code, with a search for lower electronic states (33 atoms): 32 s on 16 vCPUs (AMD EPYC).", "optB88-vdW single point of a molecule in our DFT code, with a search for lower electronic states (33 atoms): 22 s on 16 vCPUs (AMD EPYC).", "HSE06-D3(BJ) single point of a molecule in our DFT code, with a search for lower electronic states (33 atoms): 10 s on one H200.", "ωB97M-V single point of a molecule in our DFT code, with a search for lower electronic states (33 atoms): 20 s on one H200.", "rev-vdW-DF2 single point of a molecule in our DFT code, with a search for lower electronic states (17 atoms): 24 s on 8 vCPUs (AMD EPYC).", "optB88-vdW single point of a molecule in our DFT code, with a search for lower electronic states (17 atoms): 18 s on 8 vCPUs (AMD EPYC).", "HSE06-D3(BJ) single point of a molecule in our DFT code, with a search for lower electronic states (17 atoms): 34 s on 8 vCPUs (AMD EPYC).", "ωB97M-V single point of a molecule in our DFT code, with a search for lower electronic states (17 atoms): 67 s on 8 vCPUs (AMD EPYC).", "rev-vdW-DF2 single points on 4 structures in our DFT code, with a search for lower electronic states (190 atoms): 355 s on 16 vCPUs (AMD EPYC).", "optB88-vdW single points on 4 structures in our DFT code, with a search for lower electronic states (190 atoms): 315 s on 16 vCPUs (AMD EPYC).", "HSE06-D3(BJ) single points on 4 structures in our DFT code, with a search for lower electronic states (190 atoms): 92 s on one H200.", "ωB97M-V single points on 4 structures in our DFT code, with a search for lower electronic states (190 atoms): 287 s on one H200.", "ωB97M-V single point in our DFT code, with a search for lower electronic states (146 atoms): 49 s on one H200.", "rev-vdW-DF2 single points on 7 structures in our DFT code, with a search for lower electronic states (179 atoms): 564 s on 16 vCPUs (AMD EPYC).", "optB88-vdW single points on 7 structures in our DFT code, with a search for lower electronic states (179 atoms): 854 s on 16 vCPUs (AMD EPYC).", "HSE06-D3(BJ) single points on 7 structures in our DFT code, with a search for lower electronic states (179 atoms): 167 s on one H200.", "ωB97M-V single points on 7 structures in our DFT code, with a search for lower electronic states (179 atoms): 458 s on one H200."]}